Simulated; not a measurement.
{"formula": "CaIn2P2", "space_group": "P6_3/mmc", "property": "elastic stiffness", "method": {"name": "r²SCAN, from the stresses under strains of about 1% with the atoms relaxed, at 0 K", "program": "dft", "known_error": "In our tests of r²SCAN on semiconductors and insulators without moments, the bulk modulus was typically 6% from the measured one (167 crystals), and the shear modulus 4%, mostly too high (57)."}, "notes": ["The constants are the independent ones, in Voigt's notation, with x along a and y in the plane of a and b.", "The first three moduli are a polycrystal's, as Hill's means of Reuss's and Voigt's bounds, and they give the sound speeds and the Debye temperature. The hydrostatic bulk modulus is a single crystal's, in the limit of zero pressure. The minimum conductivity is Cahill's estimate of what vibrations alone would carry in the same solid fully disordered, at high temperature, and isn't the crystal's.", "An elastically stable crystal can still have unstable vibrations."], "values": {"bulk_modulus_GPa": 60.1, "shear_modulus_GPa": 39.7, "young_modulus_GPa": 97.6, "poisson_ratio": 0.23, "elastically_stable": true, "elastic_constants_GPa": {"C11": 119, "C12": 31.7, "C13": 30.9, "C33": 115, "C44": 34.6}, "density_g_per_cm3": 4.44, "hydrostatic_bulk_modulus_GPa": 60.1, "bulk_modulus_bounds_GPa": [60.1, 60.1], "shear_modulus_bounds_GPa": [39.5, 39.9], "universal_anisotropy_index": 0.06, "bulk_over_shear_modulus": 1.51, "young_moduli_along_x_y_z_GPa": [106, 106, 102], "linear_compressibilities_along_x_y_z_per_TPa": [5.44, 5.44, 5.77], "longitudinal_sound_speed_km_per_s": 5.05, "transverse_sound_speed_km_per_s": 2.99, "mean_sound_speed_km_per_s": 3.31, "debye_temperature_K": 338, "minimum_lattice_thermal_conductivity_W_per_m_K": 0.72}, "structure": {"cell": {"a": 4.049, "c": 17.479}, "sites": [["Ca", "2a", 0, 0, 0], ["In", "4f", "1/3", "2/3", 0.1701], ["P", "4f", "1/3", "2/3", 0.6027]], "relaxed_in": "r²SCAN", "starting_structure": "a measured one from the Crystallography Open Database"}, "ground_state": {"method": "r²SCAN", "program": "dft", "energy_above_hull_meV_per_atom": 0, "magnetic_order": "none"}, "notes_on_the_results": {"notes": ["The remaining notes are on the crystal's structure and ground state.", "At its size, the gap in r²SCAN is typically 20 to 40% too narrow, by our tests, and can be under half the real one."]}, "run_times": {"this_property": ["r²SCAN relaxation in a fixed cell for the elastic constants, 5 runs (10 atoms, 300 k-points): from 6 s (1 step) to 34 s (4 steps) on 16 vCPUs (AMD EPYC), summing to 99 s."]}}